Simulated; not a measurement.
{"formula": "Al4V2O9", "space_group": "P-3c1", "property": "electronic permittivity and Born charges", "method": {"name": "HSE06 perturbation theory, with the ions held, on the structure from r²SCAN+U (U = 1 eV on V), in its magnetic order and averaged over that order's domains", "program": "dft", "known_error": "In our tests of HSE06 on 15 magnetic insulators, beside four in which it gave no value or didn't finish, the electronic permittivity was typically 6% from the measured one, and no crystal's mean error was much over 10%, except in two compounds of Eu, whose values were 20 and 51% too high."}, "notes": ["The indices and the reflectance, at normal incidence, hold well below the gap and above the vibrations, and the polarisability is by Clausius and Mossotti's relation. A single permittivity is a mean over directions, and the single index and the reflectance follow from the mean electronic permittivity. The principal indices are listed lowest first, and the birefringence is their spread.", "Tensors have x along a and y in the plane of a and b, and a Born tensor is that of the atom at its site's listed position, with a row for each direction of the field. An element's sites are numbered in the structure's order.", "The structure's stability wasn't tested in HSE06.", "The remaining notes are on the crystal's structure and ground state.", "In our tests on oxides, the gap in r²SCAN with a U missed measured ones by 0.5 eV on average, and was about as often too wide as too narrow.", "r²SCAN+U can choose the wrong magnetic order, or give one to a crystal that really has none."], "caution": "Some of these results are doubtful; see the notes after them.", "structure": {"cell": {"a": 4.873, "c": 13.247}, "sites": [["Al", "4d", "1/3", "2/3", 0.018], ["Al", "4d", "1/3", "2/3", 0.3158], ["V", "4c", 0, 0, 0.1458], ["O", "6f", 0.3191, 0, 0.25], ["O", "12g", 0.027, 0.3766, 0.9185]], "relaxed_in": "r²SCAN+U (U = 1 eV on V)", "starting_structure": "a calculated one from the Alexandria database"}, "values": {"electronic_permittivity": 3.73, "refractive_index": 1.93, "principal_refractive_indices": [1.901, 1.948, 1.948], "birefringence": 0.047, "reflectance_below_the_gap": 0.101, "electronic_polarisability_Å3_per_formula_unit": 15.5, "electronic_permittivity_tensor": [[3.79, 0, 0], [0, 3.79, 0], [0, 0, 3.61]], "born_charges_e": [{"site": "Al1", "mean": 3.28, "tensor": [[3.19, 0.01, 0], [-0.01, 3.19, 0], [0, 0, 3.46]]}, {"site": "Al2", "mean": 3.06, "tensor": [[3.21, 0.09, 0], [-0.09, 3.21, 0], [0, 0, 2.75]]}, {"site": "V", "mean": 3.47, "tensor": [[3.58, 0.12, 0], [-0.12, 3.58, 0], [0, 0, 3.25]]}, {"site": "O1", "mean": -2.01, "tensor": [[-2.19, 0, 0], [0, -1.8, 0.33], [0, 0.39, -2.04]]}, {"site": "O2", "mean": -2.26, "tensor": [[-2.01, 0.26, 0.4], [0.16, -2.65, -0.51], [0.44, -0.37, -2.13]]}]}, "ground_state": {"method": "r²SCAN+U", "program": "dft", "energy_above_hull_meV_per_atom": 36, "magnetic_order": "antiferromagnetic"}, "notes_on_the_results": {"notes": ["Where the gap without exact exchange is narrow or closed, as it is here, HSE06's electronic permittivity can be far off."]}, "run_times": {"this_property": ["HSE06 single point (60 atoms, 16 k-points, spin-polarised): 30 min on 16 vCPUs (AMD EPYC).", "HSE06 DFPT permittivity and Born charges with their ground state (60 atoms, 16 k-points, spin-polarised): 2.3 h on 32 vCPUs (AMD EPYC).", "Together these used 82 vCPU-hours."]}}